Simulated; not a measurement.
{"material": "amorphous Sm₀.₇Ba₀.₃O₁.₃₅ on GaN", "family": "amorphous insulators on GaN and silicon carbide", "design": {"channel": "GaN", "host": "Sm", "guest": "Ba", "share": 0.3, "nitrogen": 0}, "what": "one periodic stack of amorphous Sm₀.₇Ba₀.₃O₁.₃₅ and GaN(0001), with two interfaces", "formula": "Ba12Ga120Sm28H18N120O63", "method": "Quenched from the melt with the learned potential PET-MAD, and partly relaxed in r²SCAN (our DFT code) with the channel's inner planes held. The barriers use this stack's line-up, HSE06 edges for the channel, and dielectric-dependent PBE0 edges for the vibrating glass. The channel is two mirrored halves, whose backs are capped with hydrogen and face each other across a gap.", "check_against_measurements": {"summary": "Barriers for holes were compared with 18 photoemission values from three groups, mostly of simple oxides on GaN. A change of insulator within one group's values was 0.63 eV off, against 1.03 eV for predicting no change, but among the metal oxides alone it was hardly better than predicting no change. Barriers for electrons failed the same check (1.6 eV off, no better than no change), and oxynitrides, the interface's own dipole and the other properties are unchecked.", "properties": {"barrier for holes": {"bar": "missed, with an error in a change of 0.63 eV, where 0.5 was allowed and predicting no change gives 1.03", "least_change_taken_as_resolved": "0.65 eV"}}, "failed": {"barrier for electrons": "an error in a change of 1.63 eV, against a bar of 0.50 and 1.60 for predicting no change"}}, "known_limit": "Against 12 measured cases on GaN and SiC, ten of this method's conduction edges were within about 0.8 eV, as often high as low. MgO's was about 3 eV too low, and that of an oxide of Al and Ti 1.5 eV too high. So a change in the barrier for electrons between insulators was no better than predicting none. Where our DFT code holds a lanthanide's 4f shell in the core, it uses pslibrary's PAW files with an added f projector. That projector was set by agreement with VASP, so a repeat in VASP isn't wholly independent.", "caveats": ["The learned potential treated Sm as Y. DFT has Sm with its 4f shell in the core, so the edges leave out any 4f levels.", "By our own rule, a cell is partly crystallised if its cations' strongest Bragg peak is over half a perfect crystal's. Glassy ones have 0.15 to 0.4 of it, and some lie between.", "The hybrid's gaps of these glasses can miss those of real films by about 2 eV either way. Silica's is 9.9 eV against a measured 8.9 (Afanas'ev and Stesmans, 2000), and MgO's barriers on GaN are 2.3 eV for holes and 0.1 for electrons, against a measured 1.2 and 2.8 (Supardan and colleagues, 2019)."], "quench_ps": 13.8, "partly_crystallised": false, "strongest_bragg_peak_of_the_cations": 0.36, "barriers_ev": {"electrons": 1.359, "holes": 0.095}, "r2scan_gap_at_one_k_point_ev": 1.438, "largest_force_left_ev_angstrom": 0.376, "structure_from_learned_potential": {"lattice_angstrom": [[9.567, 5.524, 0.0], [-9.567, 5.524, 0.0], [0.0, 0.0, 48.267]], "sites_fractional": [["Ga", 0.9976, 0.5029, 0.5828], ["Ga", 0.1678, 0.8375, 0.5735], ["Ga", 0.0026, 0.011, 0.5835], ["Ga", 0.1726, 0.3435, 0.5811], ["Ga", 0.3387, 0.6804, 0.583], ["Ga", 0.3307, 0.1683, 0.5833], ["Ga", 0.5009, 0.5046, 0.5744], ["Ga", 0.6644, 0.8394, 0.5832], ["Ga", 0.5074, 0.0114, 0.5834], ["Ga", 0.6716, 0.3468, 0.5826], ["Ga", 0.835, 0.6749, 0.5822], ["Ga", 0.8345, 0.1708, 0.573], ["N", 0.1663, 0.6681, 0.568], ["N", 0.3375, 0.0055, 0.5683], ["N", 0.1689, 0.174, 0.5682], ["N", 0.3376, 0.5131, 0.5674], ["N", 0.5024, 0.844, 0.5681], ["N", 0.4978, 0.3346, 0.5681], ["N", 0.6676, 0.6738, 0.568], ["N", 0.8333, 0.002, 0.5676], ["N", 0.67, 0.1782, 0.5676], ["N", 0.8373, 0.5099, 0.5677], ["N", 0.0027, 0.844, 0.5679], ["N", 0.0029, 0.3394, 0.5676], ["Ga", 0.1667, 0.6648, 0.5271], ["Ga", 0.3361, 0.0027, 0.5272], ["Ga", 0.1669, 0.167, 0.5281], ["Ga", 0.3328, 0.5019, 0.5268], ["Ga", 0.5004, 0.8347, 0.5282], ["Ga", 0.4996, 0.3318, 0.5272], ["Ga", 0.6684, 0.6692, 0.5271], ["Ga", 0.8333, 0.998, 0.5269], ["Ga", 0.6649, 0.1678, 0.5269], ["Ga", 0.8339, 0.5011, 0.5279], ["Ga", 0.9985, 0.8346, 0.527], ["Ga", 0.0022, 0.336, 0.5267], ["N", 0.0, 0.5, 0.5142], ["N", 0.1667, 0.8333, 0.5142], ["N", 0.0, 0.0, 0.5142], ["N", 0.1667, 0.3333, 0.5142], ["N", 0.3333, 0.6667, 0.5142], ["N", 0.3333, 0.1667, 0.5142], ["N", 0.5, 0.5, 0.5142], ["N", 0.6667, 0.8333, 0.5142], ["N", 0.5, 0.0, 0.5142], ["N", 0.6667, 0.3333, 0.5142], ["N", 0.8333, 0.6667, 0.5142], ["N", 0.8333, 0.1667, 0.5142], ["Ga", 0.0, 0.5, 0.4737], ["Ga", 0.1667, 0.8333, 0.4737], ["Ga", 0.0, 0.0, 0.4737], ["Ga", 0.1667, 0.3333, 0.4737], ["Ga", 0.3333, 0.6667, 0.4737], ["Ga", 0.3333, 0.1667, 0.4737], ["Ga", 0.5, 0.5, 0.4737], ["Ga", 0.6667, 0.8333, 0.4737], ["Ga", 0.5, 0.0, 0.4737], ["Ga", 0.6667, 0.3333, 0.4737], ["Ga", 0.8333, 0.6667, 0.4737], ["Ga", 0.8333, 0.1667, 0.4737], ["N", 0.1667, 0.6667, 0.4604], ["N", 0.3333, 1.0, 0.4604], ["N", 0.1667, 0.1667, 0.4604], ["N", 0.3333, 0.5, 0.4604], ["N", 0.5, 0.8333, 0.4604], ["N", 0.5, 0.3333, 0.4604], ["N", 0.6667, 0.6667, 0.4604], ["N", 0.8333, 1.0, 0.4604], ["N", 0.6667, 0.1667, 0.4604], ["N", 0.8333, 0.5, 0.4604], ["N", 0.0, 0.8333, 0.4604], ["N", 1.0, 0.3333, 0.4604], ["Ga", 0.1667, 0.6667, 0.4199], ["Ga", 0.3333, 1.0, 0.4199], ["Ga", 0.1667, 0.1667, 0.4199], ["Ga", 0.3333, 0.5, 0.4199], ["Ga", 0.5, 0.8333, 0.4199], ["Ga", 0.5, 0.3333, 0.4199], ["Ga", 0.6667, 0.6667, 0.4199], ["Ga", 0.8333, 1.0, 0.4199], ["Ga", 0.6667, 0.1667, 0.4199], ["Ga", 0.8333, 0.5, 0.4199], ["Ga", 0.0, 0.8333, 0.4199], ["Ga", 1.0, 0.3333, 0.4199], ["N", 0.0, 0.5, 0.4066], ["N", 0.1667, 0.8333, 0.4066], ["N", 0.0, 0.0, 0.4066], ["N", 0.1667, 0.3333, 0.4066], ["N", 0.3333, 0.6667, 0.4066], ["N", 0.3333, 0.1667, 0.4066], ["N", 0.5, 0.5, 0.4066], ["N", 0.6667, 0.8333, 0.4066], ["N", 0.5, 0.0, 0.4066], ["N", 0.6667, 0.3333, 0.4066], ["N", 0.8333, 0.6667, 0.4066], ["N", 0.8333, 0.1667, 0.4066], ["Ga", 0.0, 0.5, 0.3661], ["Ga", 0.1667, 0.8333, 0.3661], ["Ga", 0.0, 0.0, 0.3661], ["Ga", 0.1667, 0.3333, 0.3661], ["Ga", 0.3333, 0.6667, 0.3661], ["Ga", 0.3333, 0.1667, 0.3661], ["Ga", 0.5, 0.5, 0.3661], ["Ga", 0.6667, 0.8333, 0.3661], ["Ga", 0.5, 0.0, 0.3661], ["Ga", 0.6667, 0.3333, 0.3661], ["Ga", 0.8333, 0.6667, 0.3661], ["Ga", 0.8333, 0.1667, 0.3661], ["N", 0.1667, 0.6667, 0.3528], ["N", 0.3333, 1.0, 0.3528], ["N", 0.1667, 0.1667, 0.3528], ["N", 0.3333, 0.5, 0.3528], ["N", 0.5, 0.8333, 0.3528], ["N", 0.5, 0.3333, 0.3528], ["N", 0.6667, 0.6667, 0.3528], ["N", 0.8333, 1.0, 0.3528], ["N", 0.6667, 0.1667, 0.3528], ["N", 0.8333, 0.5, 0.3528], ["N", 0.0, 0.8333, 0.3528], ["N", 1.0, 0.3333, 0.3528], ["H", 0.3333, 1.0, 0.3317], ["H", 0.1667, 0.1667, 0.3317], ["H", 0.3333, 0.5, 0.3317], ["H", 0.5, 0.8333, 0.3317], ["H", 0.6667, 0.6667, 0.3317], ["H", 0.6667, 0.1667, 0.3317], ["H", 0.8333, 0.5, 0.3317], ["H", 0.0, 0.8333, 0.3317], ["H", 1.0, 0.3333, 0.3317], ["Ga", 0.0043, 0.4985, 0.9999], ["Ga", 0.1674, 0.8324, 0.0096], ["Ga", 0.0065, 0.0015, 0.9993], ["Ga", 0.1687, 0.3275, 0.9983], ["Ga", 0.3389, 0.6722, 0.9979], ["Ga", 0.3372, 0.1627, 0.9961], ["Ga", 0.4913, 0.5, 0.9996], ["Ga", 0.6716, 0.8266, 0.9995], ["Ga", 0.5093, 0.9979, 0.9988], ["Ga", 0.6674, 0.3368, 0.9982], ["Ga", 0.836, 0.6616, 0.9986], ["Ga", 0.8347, 0.1658, 0.0069], ["N", 0.1696, 0.6658, 0.014], ["N", 0.3401, 0.9986, 0.0124], ["N", 0.1737, 0.1635, 0.013], ["N", 0.3258, 0.5006, 0.0133], ["N", 0.5078, 0.8332, 0.0133], ["N", 0.498, 0.3314, 0.0117], ["N", 0.6683, 0.6596, 0.0132], ["N", 0.8373, 0.9988, 0.013], ["N", 0.6688, 0.1707, 0.0133], ["N", 0.836, 0.4967, 0.013], ["N", 0.9986, 0.8313, 0.014], ["N", 0.0034, 0.3313, 0.0135], ["Ga", 0.1676, 0.664, 0.0547], ["Ga", 0.3371, 0.0035, 0.0541], ["Ga", 0.1684, 0.1668, 0.0531], ["Ga", 0.3323, 0.5002, 0.0533], ["Ga", 0.5007, 0.8328, 0.0533], ["Ga", 0.4994, 0.3333, 0.0526], ["Ga", 0.6664, 0.665, 0.0534], ["Ga", 0.8335, 0.998, 0.0543], ["Ga", 0.6657, 0.1679, 0.0542], ["Ga", 0.8332, 0.4995, 0.0533], ["Ga", 0.9969, 0.8327, 0.0548], ["Ga", 0.0026, 0.3346, 0.0543], ["N", 0.0, 0.5, 0.0671], ["N", 0.1667, 0.8333, 0.0671], ["N", 0.0, 0.0, 0.0671], ["N", 0.1667, 0.3333, 0.0671], ["N", 0.3333, 0.6667, 0.0671], ["N", 0.3333, 0.1667, 0.0671], ["N", 0.5, 0.5, 0.0671], ["N", 0.6667, 0.8333, 0.0671], ["N", 0.5, 0.0, 0.0671], ["N", 0.6667, 0.3333, 0.0671], ["N", 0.8333, 0.6667, 0.0671], ["N", 0.8333, 0.1667, 0.0671], ["Ga", 0.0, 0.5, 0.1076], ["Ga", 0.1667, 0.8333, 0.1076], ["Ga", 0.0, 0.0, 0.1076], ["Ga", 0.1667, 0.3333, 0.1076], ["Ga", 0.3333, 0.6667, 0.1076], ["Ga", 0.3333, 0.1667, 0.1076], ["Ga", 0.5, 0.5, 0.1076], ["Ga", 0.6667, 0.8333, 0.1076], ["Ga", 0.5, 0.0, 0.1076], ["Ga", 0.6667, 0.3333, 0.1076], ["Ga", 0.8333, 0.6667, 0.1076], ["Ga", 0.8333, 0.1667, 0.1076], ["N", 0.1667, 0.6667, 0.1209], ["N", 0.3333, 1.0, 0.1209], ["N", 0.1667, 0.1667, 0.1209], ["N", 0.3333, 0.5, 0.1209], ["N", 0.5, 0.8333, 0.1209], ["N", 0.5, 0.3333, 0.1209], ["N", 0.6667, 0.6667, 0.1209], ["N", 0.8333, 1.0, 0.1209], ["N", 0.6667, 0.1667, 0.1209], ["N", 0.8333, 0.5, 0.1209], ["N", 0.0, 0.8333, 0.1209], ["N", 1.0, 0.3333, 0.1209], ["Ga", 0.1667, 0.6667, 0.1614], ["Ga", 0.3333, 1.0, 0.1614], ["Ga", 0.1667, 0.1667, 0.1614], ["Ga", 0.3333, 0.5, 0.1614], ["Ga", 0.5, 0.8333, 0.1614], ["Ga", 0.5, 0.3333, 0.1614], ["Ga", 0.6667, 0.6667, 0.1614], ["Ga", 0.8333, 1.0, 0.1614], ["Ga", 0.6667, 0.1667, 0.1614], ["Ga", 0.8333, 0.5, 0.1614], ["Ga", 0.0, 0.8333, 0.1614], ["Ga", 1.0, 0.3333, 0.1614], ["N", 0.0, 0.5, 0.1747], ["N", 0.1667, 0.8333, 0.1747], ["N", 0.0, 0.0, 0.1747], ["N", 0.1667, 0.3333, 0.1747], ["N", 0.3333, 0.6667, 0.1747], ["N", 0.3333, 0.1667, 0.1747], ["N", 0.5, 0.5, 0.1747], ["N", 0.6667, 0.8333, 0.1747], ["N", 0.5, 0.0, 0.1747], ["N", 0.6667, 0.3333, 0.1747], ["N", 0.8333, 0.6667, 0.1747], ["N", 0.8333, 0.1667, 0.1747], ["Ga", 0.0, 0.5, 0.2152], ["Ga", 0.1667, 0.8333, 0.2152], ["Ga", 0.0, 0.0, 0.2152], ["Ga", 0.1667, 0.3333, 0.2152], ["Ga", 0.3333, 0.6667, 0.2152], ["Ga", 0.3333, 0.1667, 0.2152], ["Ga", 0.5, 0.5, 0.2152], ["Ga", 0.6667, 0.8333, 0.2152], ["Ga", 0.5, 0.0, 0.2152], ["Ga", 0.6667, 0.3333, 0.2152], ["Ga", 0.8333, 0.6667, 0.2152], ["Ga", 0.8333, 0.1667, 0.2152], ["N", 0.1667, 0.6667, 0.2285], ["N", 0.3333, 1.0, 0.2285], ["N", 0.1667, 0.1667, 0.2285], ["N", 0.3333, 0.5, 0.2285], ["N", 0.5, 0.8333, 0.2285], ["N", 0.5, 0.3333, 0.2285], ["N", 0.6667, 0.6667, 0.2285], ["N", 0.8333, 1.0, 0.2285], ["N", 0.6667, 0.1667, 0.2285], ["N", 0.8333, 0.5, 0.2285], ["N", 0.0, 0.8333, 0.2285], ["N", 1.0, 0.3333, 0.2285], ["H", 0.3333, 1.0, 0.2496], ["H", 0.1667, 0.1667, 0.2496], ["H", 0.3333, 0.5, 0.2496], ["H", 0.5, 0.8333, 0.2496], ["H", 0.6667, 0.6667, 0.2496], ["H", 0.6667, 0.1667, 0.2496], ["H", 0.8333, 0.5, 0.2496], ["H", 0.0, 0.8333, 0.2496], ["H", 1.0, 0.3333, 0.2496], ["Sm", 0.4667, 0.4321, 0.7068], ["O", 0.9125, 0.7533, 0.6713], ["Sm", 0.788, 0.12, 0.7538], ["O", 0.4851, 0.3024, 0.9064], ["O", 0.2417, 0.5608, 0.8572], ["O", 0.3868, 0.3058, 0.6692], ["Ba", 0.8857, 0.792, 0.7211], ["O", 0.3493, 0.7216, 0.9614], ["O", 0.3619, 0.7106, 0.6832], ["O", 0.218, 0.8951, 0.714], ["Sm", 0.5159, 0.2268, 0.6489], ["Sm", 0.8828, 0.1551, 0.8908], ["O", 0.1005, 0.2418, 0.9003], ["O", 0.3421, 0.1341, 0.958], ["Ba", 0.6928, 0.3975, 0.8707], ["Ba", 0.1732, 0.9151, 0.6625], ["O", 0.9981, 0.036, 0.6205], ["O", 0.0406, 0.3397, 0.7696], ["O", 0.0646, 0.907, 0.8161], ["Sm", 0.2716, 0.4664, 0.7585], ["O", 0.7904, 0.7808, 0.7942], ["Sm", 0.5499, 0.7792, 0.7098], ["O", 0.6639, 0.352, 0.9596], ["Ba", 0.5494, 0.3184, 0.7821], ["O", 0.7664, 0.2677, 0.9118], ["O", 0.2108, 0.6363, 0.7539], ["Ba", 0.8246, 0.1977, 0.6583], ["O", 0.0571, 0.597, 0.9063], ["Sm", 0.4345, 0.052, 0.7249], ["O", 0.5361, 0.8114, 0.8396], ["Sm", 0.9507, 0.296, 0.814], ["O", 0.5754, 0.9689, 0.7359], ["O", 0.7985, 0.0962, 0.7992], ["O", 0.7323, 0.3654, 0.6718], ["O", 0.6567, 0.4961, 0.8241], ["O", 0.0997, 0.3398, 0.6705], ["O", 0.6874, 0.924, 0.6741], ["Sm", 0.8604, 0.8289, 0.9346], ["Sm", 0.055, 0.5703, 0.8618], ["O", 0.4664, 0.6874, 0.903], ["Sm", 0.5518, 0.8494, 0.9357], ["O", 0.3578, 0.3978, 0.7904], ["O", 0.3376, 0.7112, 0.62], ["O", 0.6944, 0.8158, 0.9625], ["O", 0.199, 0.3806, 0.6175], ["O", 0.0755, 0.2032, 0.8208], ["Sm", 0.1839, 0.2205, 0.6459], ["O", 0.7632, 0.9458, 0.911], ["O", 0.3661, 0.0666, 0.7691], ["O", 0.9439, 0.5828, 0.7281], ["O", 0.5344, 0.0507, 0.6201], ["Sm", 0.0669, 0.889, 0.865], ["Sm", 0.8322, 0.8687, 0.6493], ["Ba", 0.2647, 0.8511, 0.8006], ["Sm", 0.866, 0.5611, 0.6477], ["O", 0.8607, 0.2389, 0.7116], ["O", 0.9946, 0.4935, 0.6202], ["O", 0.0317, 0.0538, 0.6764], ["Ba", 0.5408, 0.6744, 0.7976], ["Sm", 0.183, 0.5386, 0.6474], ["Sm", 0.1728, 0.687, 0.7107], ["Ba", 0.2639, 0.3525, 0.8553], ["Sm", 0.7693, 0.3752, 0.7158], ["Ba", 0.6813, 0.7413, 0.8725], ["Sm", 0.171, 0.1453, 0.9343], ["Sm", 0.3927, 0.7837, 0.8713], ["O", 0.6363, 0.6442, 0.6969], ["O", 0.445, 0.9463, 0.908], ["O", 0.5532, 0.0216, 0.9623], ["O", 0.1484, 0.2872, 0.9618], ["Sm", 0.99, 0.5016, 0.7658], ["O", 0.6606, 0.8533, 0.6201], ["O", 0.9357, 0.0458, 0.742], ["O", 0.5453, 0.2997, 0.7248], ["O", 0.6743, 0.3773, 0.619], ["O", 0.0772, 0.6312, 0.6693], ["O", 0.9113, 0.6735, 0.8585], ["O", 0.0277, 0.5033, 0.9628], ["Sm", 0.8777, 0.488, 0.9343], ["O", 0.2502, 0.3154, 0.7277], ["O", 0.7732, 0.321, 0.7617], ["O", 0.2162, 0.8123, 0.8549], ["Ba", 0.2241, 0.4971, 0.9306], ["O", 0.9918, 0.551, 0.8092], ["Sm", 0.8659, 0.6584, 0.8153], ["Sm", 0.8994, 0.9821, 0.8168], ["Ba", 0.2074, 0.8286, 0.9383], ["O", 0.4501, 0.5051, 0.9631], ["O", 0.0178, 0.983, 0.9621], ["Sm", 0.5765, 0.4694, 0.9369], ["O", 0.077, 0.9368, 0.9097], ["O", 0.9059, 0.9681, 0.86], ["O", 0.4732, 0.6084, 0.7409], ["O", 0.3196, 0.1516, 0.6206], ["O", 0.8579, 0.6571, 0.9609], ["O", 0.9088, 0.3275, 0.8572], ["O", 0.466, 0.0431, 0.6758], ["Ba", 0.1705, 0.1337, 0.7747], ["Sm", 0.5444, 0.1555, 0.93], ["O", 0.7479, 0.6034, 0.9102], ["Sm", 0.5025, 0.8786, 0.6485], ["Sm", 0.0442, 0.2, 0.7085], ["O", 0.8462, 0.707, 0.6186]]}, "structure_after_r2scan": {"lattice_angstrom": [[9.567, 5.524, 0.0], [-9.567, 5.524, 0.0], [0.0, 0.0, 48.267]], "sites_fractional": [["Ga", 0.9928, 0.4962, 0.5827], ["Ga", 0.1658, 0.8345, 0.5743], ["Ga", 0.9961, 0.0043, 0.5834], ["Ga", 0.1697, 0.3386, 0.5811], ["Ga", 0.3335, 0.6758, 0.5827], ["Ga", 0.3239, 0.1612, 0.5826], ["Ga", 0.4985, 0.5002, 0.5754], ["Ga", 0.6591, 0.8331, 0.5834], ["Ga", 0.5054, 0.0073, 0.5834], ["Ga", 0.6653, 0.3427, 0.5824], ["Ga", 0.8333, 0.671, 0.582], ["Ga", 0.8324, 0.1681, 0.5739], ["N", 0.1608, 0.6637, 0.5679], ["N", 0.3359, 0.0012, 0.5679], ["N", 0.1628, 0.1682, 0.5679], ["N", 0.3354, 0.5094, 0.5677], ["N", 0.4984, 0.8395, 0.568], ["N", 0.4912, 0.3292, 0.5676], ["N", 0.6652, 0.6692, 0.568], ["N", 0.8275, 0.9976, 0.5677], ["N", 0.668, 0.1757, 0.5678], ["N", 0.833, 0.5049, 0.5677], ["N", 0.0008, 0.8405, 0.5678], ["N", 0.0011, 0.3352, 0.5673], ["Ga", 0.1659, 0.6645, 0.5273], ["Ga", 0.3357, 0.0018, 0.5273], ["Ga", 0.1661, 0.1665, 0.5281], ["Ga", 0.3328, 0.5016, 0.5272], ["Ga", 0.5, 0.8344, 0.5283], ["Ga", 0.4988, 0.3315, 0.5273], ["Ga", 0.6678, 0.6684, 0.5274], ["Ga", 0.8326, 0.9978, 0.5273], ["Ga", 0.665, 0.1677, 0.5272], ["Ga", 0.8335, 0.5007, 0.528], ["Ga", 0.9986, 0.8344, 0.5272], ["Ga", 0.0017, 0.3352, 0.5269], ["N", 0.0, 0.5, 0.5142], ["N", 0.1667, 0.8333, 0.5142], ["N", 0.0, 0.0, 0.5142], ["N", 0.1667, 0.3333, 0.5142], ["N", 0.3333, 0.6667, 0.5142], ["N", 0.3333, 0.1667, 0.5142], ["N", 0.5, 0.5, 0.5142], ["N", 0.6667, 0.8333, 0.5142], ["N", 0.5, 0.0, 0.5142], ["N", 0.6667, 0.3333, 0.5142], ["N", 0.8333, 0.6667, 0.5142], ["N", 0.8333, 0.1667, 0.5142], ["Ga", 0.0, 0.5, 0.4737], ["Ga", 0.1667, 0.8333, 0.4737], ["Ga", 0.0, 0.0, 0.4737], ["Ga", 0.1667, 0.3333, 0.4737], ["Ga", 0.3333, 0.6667, 0.4737], ["Ga", 0.3333, 0.1667, 0.4737], ["Ga", 0.5, 0.5, 0.4737], ["Ga", 0.6667, 0.8333, 0.4737], ["Ga", 0.5, 0.0, 0.4737], ["Ga", 0.6667, 0.3333, 0.4737], ["Ga", 0.8333, 0.6667, 0.4737], ["Ga", 0.8333, 0.1667, 0.4737], ["N", 0.1667, 0.6667, 0.4604], ["N", 0.3333, 1.0, 0.4604], ["N", 0.1667, 0.1667, 0.4604], ["N", 0.3333, 0.5, 0.4604], ["N", 0.5, 0.8333, 0.4604], ["N", 0.5, 0.3333, 0.4604], ["N", 0.6667, 0.6667, 0.4604], ["N", 0.8333, 1.0, 0.4604], ["N", 0.6667, 0.1667, 0.4604], ["N", 0.8333, 0.5, 0.4604], ["N", 0.0, 0.8333, 0.4604], ["N", 1.0, 0.3333, 0.4604], ["Ga", 0.1667, 0.6667, 0.4199], ["Ga", 0.3333, 1.0, 0.4199], ["Ga", 0.1667, 0.1667, 0.4199], ["Ga", 0.3333, 0.5, 0.4199], ["Ga", 0.5, 0.8333, 0.4199], ["Ga", 0.5, 0.3333, 0.4199], ["Ga", 0.6667, 0.6667, 0.4199], ["Ga", 0.8333, 1.0, 0.4199], ["Ga", 0.6667, 0.1667, 0.4199], ["Ga", 0.8333, 0.5, 0.4199], ["Ga", 0.0, 0.8333, 0.4199], ["Ga", 1.0, 0.3333, 0.4199], ["N", 0.0, 0.5, 0.4066], ["N", 0.1667, 0.8333, 0.4066], ["N", 0.0, 0.0, 0.4066], ["N", 0.1667, 0.3333, 0.4066], ["N", 0.3333, 0.6667, 0.4066], ["N", 0.3333, 0.1667, 0.4066], ["N", 0.5, 0.5, 0.4066], ["N", 0.6667, 0.8333, 0.4066], ["N", 0.5, 0.0, 0.4066], ["N", 0.6667, 0.3333, 0.4066], ["N", 0.8333, 0.6667, 0.4066], ["N", 0.8333, 0.1667, 0.4066], ["Ga", 0.0, 0.5, 0.3661], ["Ga", 0.1667, 0.8333, 0.3661], ["Ga", 0.0, 0.0, 0.3661], ["Ga", 0.1667, 0.3333, 0.3661], ["Ga", 0.3333, 0.6667, 0.3661], ["Ga", 0.3333, 0.1667, 0.3661], ["Ga", 0.5, 0.5, 0.3661], ["Ga", 0.6667, 0.8333, 0.3661], ["Ga", 0.5, 0.0, 0.3661], ["Ga", 0.6667, 0.3333, 0.3661], ["Ga", 0.8333, 0.6667, 0.3661], ["Ga", 0.8333, 0.1667, 0.3661], ["N", 0.1667, 0.6667, 0.3528], ["N", 0.3333, 1.0, 0.3528], ["N", 0.1667, 0.1667, 0.3528], ["N", 0.3333, 0.5, 0.3528], ["N", 0.5, 0.8333, 0.3528], ["N", 0.5, 0.3333, 0.3528], ["N", 0.6667, 0.6667, 0.3528], ["N", 0.8333, 1.0, 0.3528], ["N", 0.6667, 0.1667, 0.3528], ["N", 0.8333, 0.5, 0.3528], ["N", 0.0, 0.8333, 0.3528], ["N", 1.0, 0.3333, 0.3528], ["H", 0.3333, 1.0, 0.3317], ["H", 0.1667, 0.1667, 0.3317], ["H", 0.3333, 0.5, 0.3317], ["H", 0.5, 0.8333, 0.3317], ["H", 0.6667, 0.6667, 0.3317], ["H", 0.6667, 0.1667, 0.3317], ["H", 0.8333, 0.5, 0.3317], ["H", 0.0, 0.8333, 0.3317], ["H", 1.0, 0.3333, 0.3317], ["Ga", 0.0027, 0.4951, 0.9992], ["Ga", 0.1688, 0.8333, 0.0095], ["Ga", 0.007, 0.0019, 0.9997], ["Ga", 0.177, 0.3284, 0.9975], ["Ga", 0.3348, 0.6662, 0.9987], ["Ga", 0.3384, 0.1653, 0.997], ["Ga", 0.5029, 0.5134, 0.9999], ["Ga", 0.6765, 0.832, 0.0016], ["Ga", 0.5073, 0.9947, 0.9995], ["Ga", 0.6658, 0.3347, 0.9987], ["Ga", 0.8408, 0.6619, 0.9988], ["Ga", 0.8371, 0.1671, 0.0067], ["N", 0.1666, 0.6641, 0.014], ["N", 0.341, 1.0, 0.0131], ["N", 0.1745, 0.1637, 0.0133], ["N", 0.3315, 0.5004, 0.0135], ["N", 0.5055, 0.8294, 0.0138], ["N", 0.4997, 0.3372, 0.0118], ["N", 0.6777, 0.6664, 0.0143], ["N", 0.842, 0.0033, 0.0145], ["N", 0.669, 0.1685, 0.0132], ["N", 0.8358, 0.4944, 0.0132], ["N", 0.0009, 0.8327, 0.0144], ["N", 0.0088, 0.3307, 0.013], ["Ga", 0.1669, 0.6638, 0.0545], ["Ga", 0.3368, 0.0034, 0.0542], ["Ga", 0.1683, 0.1671, 0.053], ["Ga", 0.3328, 0.4997, 0.0533], ["Ga", 0.5002, 0.8321, 0.0535], ["Ga", 0.4995, 0.3345, 0.0525], ["Ga", 0.6679, 0.6656, 0.0538], ["Ga", 0.8345, 0.9992, 0.0547], ["Ga", 0.6658, 0.1677, 0.054], ["Ga", 0.8334, 0.4995, 0.0532], ["Ga", 0.9971, 0.8329, 0.0546], ["Ga", 0.0035, 0.3346, 0.0538], ["N", 0.0, 0.5, 0.0671], ["N", 0.1667, 0.8333, 0.0671], ["N", 0.0, 0.0, 0.0671], ["N", 0.1667, 0.3333, 0.0671], ["N", 0.3333, 0.6667, 0.0671], ["N", 0.3333, 0.1667, 0.0671], ["N", 0.5, 0.5, 0.0671], ["N", 0.6667, 0.8333, 0.0671], ["N", 0.5, 0.0, 0.0671], ["N", 0.6667, 0.3333, 0.0671], ["N", 0.8333, 0.6667, 0.0671], ["N", 0.8333, 0.1667, 0.0671], ["Ga", 0.0, 0.5, 0.1076], ["Ga", 0.1667, 0.8333, 0.1076], ["Ga", 0.0, 0.0, 0.1076], ["Ga", 0.1667, 0.3333, 0.1076], ["Ga", 0.3333, 0.6667, 0.1076], ["Ga", 0.3333, 0.1667, 0.1076], ["Ga", 0.5, 0.5, 0.1076], ["Ga", 0.6667, 0.8333, 0.1076], ["Ga", 0.5, 0.0, 0.1076], ["Ga", 0.6667, 0.3333, 0.1076], ["Ga", 0.8333, 0.6667, 0.1076], ["Ga", 0.8333, 0.1667, 0.1076], ["N", 0.1667, 0.6667, 0.1209], ["N", 0.3333, 1.0, 0.1209], ["N", 0.1667, 0.1667, 0.1209], ["N", 0.3333, 0.5, 0.1209], ["N", 0.5, 0.8333, 0.1209], ["N", 0.5, 0.3333, 0.1209], ["N", 0.6667, 0.6667, 0.1209], ["N", 0.8333, 1.0, 0.1209], ["N", 0.6667, 0.1667, 0.1209], ["N", 0.8333, 0.5, 0.1209], ["N", 0.0, 0.8333, 0.1209], ["N", 1.0, 0.3333, 0.1209], ["Ga", 0.1667, 0.6667, 0.1614], ["Ga", 0.3333, 1.0, 0.1614], ["Ga", 0.1667, 0.1667, 0.1614], ["Ga", 0.3333, 0.5, 0.1614], ["Ga", 0.5, 0.8333, 0.1614], ["Ga", 0.5, 0.3333, 0.1614], ["Ga", 0.6667, 0.6667, 0.1614], ["Ga", 0.8333, 1.0, 0.1614], ["Ga", 0.6667, 0.1667, 0.1614], ["Ga", 0.8333, 0.5, 0.1614], ["Ga", 0.0, 0.8333, 0.1614], ["Ga", 1.0, 0.3333, 0.1614], ["N", 0.0, 0.5, 0.1747], ["N", 0.1667, 0.8333, 0.1747], ["N", 0.0, 0.0, 0.1747], ["N", 0.1667, 0.3333, 0.1747], ["N", 0.3333, 0.6667, 0.1747], ["N", 0.3333, 0.1667, 0.1747], ["N", 0.5, 0.5, 0.1747], ["N", 0.6667, 0.8333, 0.1747], ["N", 0.5, 0.0, 0.1747], ["N", 0.6667, 0.3333, 0.1747], ["N", 0.8333, 0.6667, 0.1747], ["N", 0.8333, 0.1667, 0.1747], ["Ga", 0.0, 0.5, 0.2152], ["Ga", 0.1667, 0.8333, 0.2152], ["Ga", 0.0, 0.0, 0.2152], ["Ga", 0.1667, 0.3333, 0.2152], ["Ga", 0.3333, 0.6667, 0.2152], ["Ga", 0.3333, 0.1667, 0.2152], ["Ga", 0.5, 0.5, 0.2152], ["Ga", 0.6667, 0.8333, 0.2152], ["Ga", 0.5, 0.0, 0.2152], ["Ga", 0.6667, 0.3333, 0.2152], ["Ga", 0.8333, 0.6667, 0.2152], ["Ga", 0.8333, 0.1667, 0.2152], ["N", 0.1667, 0.6667, 0.2285], ["N", 0.3333, 1.0, 0.2285], ["N", 0.1667, 0.1667, 0.2285], ["N", 0.3333, 0.5, 0.2285], ["N", 0.5, 0.8333, 0.2285], ["N", 0.5, 0.3333, 0.2285], ["N", 0.6667, 0.6667, 0.2285], ["N", 0.8333, 1.0, 0.2285], ["N", 0.6667, 0.1667, 0.2285], ["N", 0.8333, 0.5, 0.2285], ["N", 0.0, 0.8333, 0.2285], ["N", 1.0, 0.3333, 0.2285], ["H", 0.3333, 1.0, 0.2496], ["H", 0.1667, 0.1667, 0.2496], ["H", 0.3333, 0.5, 0.2496], ["H", 0.5, 0.8333, 0.2496], ["H", 0.6667, 0.6667, 0.2496], ["H", 0.6667, 0.1667, 0.2496], ["H", 0.8333, 0.5, 0.2496], ["H", 0.0, 0.8333, 0.2496], ["H", 1.0, 0.3333, 0.2496], ["Sm", 0.4351, 0.4099, 0.7078], ["O", 0.8875, 0.7231, 0.673], ["Sm", 0.742, 0.0893, 0.7548], ["O", 0.4097, 0.2452, 0.9042], ["O", 0.2449, 0.5462, 0.8526], ["O", 0.3571, 0.2719, 0.6703], ["Ba", 0.8718, 0.7733, 0.7224], ["O", 0.3209, 0.6902, 0.9622], ["O", 0.3424, 0.6766, 0.6842], ["O", 0.1712, 0.868, 0.7147], ["Sm", 0.4927, 0.2039, 0.648], ["Sm", 0.8591, 0.1175, 0.8886], ["O", 0.0798, 0.2243, 0.9002], ["O", 0.3579, 0.1485, 0.9595], ["Ba", 0.662, 0.3583, 0.8696], ["Ba", 0.1443, 0.8856, 0.661], ["O", 0.9747, 0.0187, 0.6201], ["O", 0.0003, 0.2967, 0.7684], ["O", 0.036, 0.871, 0.8149], ["Sm", 0.241, 0.429, 0.7627], ["O", 0.7548, 0.7508, 0.7919], ["Sm", 0.5301, 0.7557, 0.7129], ["O", 0.6521, 0.3372, 0.9608], ["Ba", 0.5087, 0.2876, 0.7829], ["O", 0.7359, 0.2378, 0.911], ["O", 0.1898, 0.6111, 0.7563], ["Ba", 0.8052, 0.1756, 0.6582], ["O", 0.0478, 0.581, 0.9056], ["Sm", 0.3925, 0.0321, 0.7249], ["O", 0.5812, 0.8076, 0.8406], ["Sm", 0.9102, 0.2698, 0.8148], ["O", 0.5246, 0.939, 0.7377], ["O", 0.7371, 0.0703, 0.8021], ["O", 0.7059, 0.3325, 0.6708], ["O", 0.6224, 0.4814, 0.8272], ["O", 0.0714, 0.3139, 0.6715], ["O", 0.6659, 0.906, 0.6764], ["Sm", 0.8606, 0.8253, 0.9367], ["Sm", 0.0487, 0.5555, 0.8599], ["O", 0.4456, 0.6453, 0.9024], ["Sm", 0.5322, 0.8034, 0.9387], ["O", 0.311, 0.3465, 0.7972], ["O", 0.3167, 0.7021, 0.6192], ["O", 0.7185, 0.85, 0.9657], ["O", 0.1956, 0.3678, 0.6175], ["O", 0.0187, 0.1601, 0.8245], ["Sm", 0.1573, 0.1932, 0.6463], ["O", 0.7371, 0.911, 0.911], ["O", 0.3244, 0.0417, 0.7707], ["O", 0.9228, 0.564, 0.7285], ["O", 0.5384, 0.0465, 0.62], ["Sm", 0.061, 0.8781, 0.8631], ["Sm", 0.8092, 0.8458, 0.6512], ["Ba", 0.2433, 0.82, 0.7978], ["Sm", 0.845, 0.5372, 0.6472], ["O", 0.8258, 0.2154, 0.7128], ["O", 0.976, 0.4664, 0.6196], ["O", 0.0006, 0.023, 0.6777], ["Ba", 0.5069, 0.6216, 0.802], ["Sm", 0.1718, 0.5196, 0.648], ["Sm", 0.1527, 0.6647, 0.7116], ["Ba", 0.2436, 0.3214, 0.8523], ["Sm", 0.7381, 0.3571, 0.7159], ["Ba", 0.6743, 0.6957, 0.8768], ["Sm", 0.1819, 0.1367, 0.9298], ["Sm", 0.4014, 0.7679, 0.8696], ["O", 0.6177, 0.6215, 0.6981], ["O", 0.4257, 0.9049, 0.9084], ["O", 0.533, 0.9932, 0.9629], ["O", 0.2055, 0.3077, 0.961], ["Sm", 0.961, 0.4736, 0.7663], ["O", 0.6385, 0.8284, 0.6201], ["O", 0.8831, 0.0034, 0.743], ["O", 0.512, 0.2771, 0.7269], ["O", 0.6489, 0.3762, 0.6179], ["O", 0.0609, 0.6143, 0.6689], ["O", 0.8967, 0.655, 0.8593], ["O", 0.0108, 0.4755, 0.9625], ["Sm", 0.8517, 0.4611, 0.933], ["O", 0.22, 0.2788, 0.731], ["O", 0.7357, 0.2983, 0.7639], ["O", 0.218, 0.7982, 0.8526], ["Ba", 0.1978, 0.4747, 0.9269], ["O", 0.9775, 0.5322, 0.8105], ["Sm", 0.8448, 0.6383, 0.8145], ["Sm", 0.8157, 0.9353, 0.8202], ["Ba", 0.1794, 0.7889, 0.9381], ["O", 0.5056, 0.5676, 0.9639], ["O", 0.0253, 0.9914, 0.9626], ["Sm", 0.5168, 0.4123, 0.9387], ["O", 0.0698, 0.9167, 0.9102], ["O", 0.8862, 0.9378, 0.8632], ["O", 0.4488, 0.5721, 0.7443], ["O", 0.2948, 0.1228, 0.6192], ["O", 0.8848, 0.6638, 0.9621], ["O", 0.8778, 0.3121, 0.8584], ["O", 0.4243, 0.0081, 0.6753], ["Ba", 0.1101, 0.0806, 0.7789], ["Sm", 0.5195, 0.1168, 0.929], ["O", 0.7065, 0.5368, 0.9132], ["Sm", 0.4814, 0.8604, 0.6495], ["Sm", 0.0105, 0.1704, 0.7108], ["O", 0.8508, 0.7026, 0.6183]]}, "definitions": "The barrier for holes is the channel's valence edge less the insulator's, and that for electrons is the insulator's conduction edge less the channel's. By our own rule, the glass's valence edge passes over one filled level for every 20 anions, which in oxides usually puts it 0.2 to 0.7 eV under the highest, and with nitrogen can put it further. Its conduction edge passes over up to as many empty levels that are spread over fewer than ten atoms.", "run_times": ["r²SCAN and HSE06 on the channel's crystal in our DFT code (4 atoms): 11 s on 16 vCPUs (Intel Xeon).", "melt, quench and vibrations of the glass with PET-MAD, 6 runs (94 atoms): 1,193 to 1,741 s each on 4 vCPUs (AMD EPYC, Intel Xeon).", "r²SCAN relaxation of the glass in our DFT code, 6 runs (94 atoms): 226 to 768 s each on 16 vCPUs (AMD EPYC, Intel Xeon).", "levels of the glass in our DFT code, once with HSE06 and twice with dielectric-dependent PBE0, 6 runs (94 atoms): 288 to 806 s each on 16 vCPUs (AMD EPYC, Intel Xeon).", "melt and quench of the insulator on the channel with PET-MAD, 10 runs (271 atoms): 1,012 to 1,721 s each on 16 vCPUs (AMD EPYC).", "r²SCAN relaxation of the stack in our DFT code, 10 runs (361 atoms): 541 to 1,032 s each on 16 vCPUs (AMD EPYC)."]}